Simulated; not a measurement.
{"formula": "Y2Pt9Bi", "space_group": "P4/mmm", "property": "relaxed structure and formation energy", "method": {"name": "r²SCAN", "program": "dft", "known_error": "On alloys and other crystals with few anions or none in our tests, it missed measured formation enthalpies by 0.05 eV per atom and volumes by 1.5% on average. Its competing phases and elements may have used any of our builds. Put on one zero, their energies agreed within 0.13 meV per atom in nine of ten, but about one magnetic run in fifty ended in another state."}, "notes": ["A learned potential took the relaxation's first steps, and DFT finished it. No distortion of lower symmetry was looked for, except any that an order of spins or orbitals brings, so the crystal may be unstable against one.", "The values with spin–orbit coupling rest on a further run, with no atom moved. All the others leave it out. In our tests on four compounds of Pb, formation energies lay 0.12 eV per atom below measured enthalpies on average without the coupling, and 0.03 below with it.", "The hull is built from a list of measured and predicted phases of these elements, in the same method. Most of those were relaxed by a learned potential and then loosely by DFT, which in a few left the potential's cell as it was.", "In our tests the cohesive energies of 22 transition metals missed by 0.4 eV per atom on average, and a compound carries its elements' errors in proportion.", "Without spin–orbit coupling, which lowers free atoms of Tl, Pb, Bi and Po, the cohesive energy is too high.", "The states at the Fermi level are averaged over about 0.1 eV.", "A label such as Pt1 counts that element's sites, in the structure's order.", "The formation energy is relative to hcp Y (ferromagnetic in r²SCAN, unlike the real metal; the moments lower that metal by about 40 meV per Y atom), fcc Pt and rhombohedral Bi.", "Our list of phases has no other structure of this formula, so none was compared."], "values": {"formation_energy_eV_per_atom": -0.715, "energy_above_hull_meV_per_atom": 54, "cohesive_energy_eV_per_atom": 5.85, "band_gap_eV": 0.0, "states_at_fermi_level_per_eV_per_atom": 0.45, "unenhanced_sommerfeld_coefficient_mJ_per_K2_per_mol_of_atoms": 1.06, "density_g_per_cm3": 17.12, "volume_Å3_per_atom": 17.32, "magnetic_order": "none", "formation_energy_with_spin_orbit_eV_per_atom": -0.646, "band_gap_with_spin_orbit_eV": 0.0, "states_at_fermi_level_with_spin_orbit_per_eV_per_atom": 0.46, "dimensions_of_bonding": 3, "is_polar": false, "nearest_neighbours_Å": {"Pt–Pt": 2.88, "Y–Pt": 2.88, "Pt–Bi": 2.9}, "neighbours": {"Y": "12 Pt (4 at 2.88, 4 at 2.90 and 4 at 2.92 Å) [cuboctahedron]", "Pt1": "4 Bi at 2.90 Å and 8 Pt at 2.93 Å [cuboctahedron]", "Pt2": "4 Y at 2.88 Å and 8 Pt (4 at 2.90 and 4 at 2.92 Å) [cuboctahedron]", "Pt3": "8 Pt (4 at 2.88 and 4 at 2.92 Å) and 4 Y at 2.90 Å [cuboctahedron]", "Pt4": "8 Pt (2 at 2.88, 4 at 2.90 and 2 at 2.93 Å), 2 Y at 2.92 Å and 2 Bi at 2.93 Å [cuboctahedron]", "Bi": "12 Pt (4 at 2.90 and 8 at 2.93 Å) [cuboctahedron]"}, "lowest_mixture_of_other_formulas": [{"formula": "YPt5", "space_group": "P6/mmm", "share_of_atoms": 0.5, "formation_energy_eV_per_atom": -0.741, "structure_is_by_analogy": true}, {"formula": "YPt3", "space_group": "Pm-3m", "share_of_atoms": 0.333, "formation_energy_eV_per_atom": -1.057, "structure_is_from": "the Materials Project"}, {"formula": "PtBi", "space_group": "P6_3/mmc", "share_of_atoms": 0.167, "formation_energy_eV_per_atom": -0.277, "structure_is_from": "the Materials Project"}], "energy_above_that_mixture_meV_per_atom": 54}, "structure": {"cell": {"a": 4.096, "c": 12.385}, "sites": [["Y", "2g", 0, 0, 0.3368], ["Pt", "1c", 0.5, 0.5, 0], ["Pt", "2e", 0, 0.5, 0.5], ["Pt", "2h", 0.5, 0.5, 0.3322], ["Pt", "4i", 0, 0.5, 0.1688], ["Bi", "1a", 0, 0, 0]], "relaxed_in": "r²SCAN", "before_relaxation": {"source": "a calculated one from the Alexandria database", "space_group": "P4/mmm", "cell": {"a": 4.133, "c": 12.458}, "sites": [["Y", "2g", 0, 0, 0.3373], ["Pt", "1c", 0.5, 0.5, 0], ["Pt", "2e", 0, 0.5, 0.5], ["Pt", "2h", 0.5, 0.5, 0.3323], ["Pt", "4i", 0, 0.5, 0.1692], ["Bi", "1a", 0, 0, 0]]}}, "notes_on_the_results": {"notes": ["No lower state came from starting with parallel spins."]}, "run_times": {"relaxation_and_ground_state": ["The learned potential PET-MAD, first guess at the structure, which DFT may not use (12 atoms): 11 s on 4 vCPUs (AMD EPYC).", "r²SCAN single point, 5 runs (12 atoms): from 9 s (144 k-points, light settings) to 23 s (432 k-points) on 4 vCPUs (AMD EPYC), summing to 85 s.", "r²SCAN relaxation (12 atoms, 243 k-points, 5 steps): 11 s on 16 vCPUs (AMD EPYC).", "r²SCAN single point with band energies (12 atoms, 200 k-points, bands at 123 k-points): 10 s on 16 vCPUs (AMD EPYC).", "r²SCAN single point with density of states (12 atoms, 147 k-points, 1,176-point k-mesh for the density of states): 11 s on 16 vCPUs (AMD EPYC).", "r²SCAN+SOC single point with density of states (12 atoms, 147 k-points, 1,176-point k-mesh for the density of states): 38 s on 16 vCPUs (AMD EPYC).", "Together these used 25 vCPU-minutes."]}}